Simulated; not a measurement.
{"formula": "Pb2Hg4O(NO3)6", "space_group": "Fd-3m", "property": "Bader charges", "method": {"name": "r²SCAN, with Bader's analysis of the density", "program": "our DFT code", "known_error": "In our tests on over 100 crystals, our DFT code's and VASP's mean charges of an element differed by 0.01 e in the median, and by about 0.3 e at most, in perchlorates, where our DFT code's match a calculation with all the electrons."}, "notes": ["Sites are numbered by element in the order of the structure's list, and are given only where an element's atoms differ by 0.05 e or more.", "A Bader charge is not an oxidation state: in a salt it's usually smaller, and in an alloy it also counts how the atoms share the space.", "Our own script averages the atoms' charges, and gives any maximum of the density on a bond between two like atoms of a non-metal or metalloid to those atoms.", "The values leave out spin–orbit coupling.", "The remaining notes are on the crystal's structure and ground state.", "The gap in r²SCAN is typically 20 to 30% too narrow, by our tests."], "structure": {"origin_choice": 2, "cell": {"a": 15.53}, "sites": [["Pb", "16c", 0, 0, 0], ["Hg", "32e", 0.4539, 0.4539, 0.4539], ["N", "48f", 0.3622, 0.125, 0.125], ["O", "8b", 0.375, 0.375, 0.375], ["O", "48f", 0.2811, 0.125, 0.125], ["O", "96g", 0.0755, 0.0755, 0.8477]], "relaxed_in": "r²SCAN", "starting_structure": "a calculated one from the Materials Project"}, "values": {"mean_charges_e": {"Pb": 1.57, "Hg": 0.67, "N": 0.87, "O": -0.58}, "charges_of_unlike_sites_e": {"O1": -1.0, "O2": -0.57, "O3": -0.56}, "mean_basin_volumes_Å3": {"Pb": 21.3, "Hg": 24.5, "N": 5.7, "O": 14.7}}, "ground_state": {"method": "r²SCAN", "program": "our DFT code", "energy_above_hull_meV_per_atom": 0, "magnetic_order": "none"}, "notes_on_the_results": {"notes": ["The basins leave out 3% of the cell, where the density is under 0.001 electrons per bohr³."]}, "run_times": {"this_property": ["Our DFT code, r²SCAN single point with Bader charges (62 atoms, 4×4×4 k-mesh): 18 s on 16 vCPUs (AMD EPYC)."]}}